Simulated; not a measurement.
{"formula": "Y2Ag2Te3Se", "space_group": "Cm", "property": "Seebeck coefficient against doping and temperature", "of": {"carriers": "electrons"}, "method": {"name": "Boltzmann equation at a constant relaxation time, on r²SCAN's bands with spin–orbit coupling and without rVV10", "program": "The DFT code and BoltzTraP2 26.3.1", "known_error": "In our tests on 18 doped crystals with gaps under 1 eV in r²SCAN, it missed 76 measured coefficients by 24 μV/K in the median, and nine in ten by under 100."}, "notes": ["BoltzTraP2 interpolated the bands from 328 k-points that symmetry leaves distinct, and misses further points near the edges by about 1 meV.", "Each mass is that of one parabolic band with as many electrons and the same conductivity or Seebeck coefficient. Those are of the electrons alone, and count the undoped crystal's own among them.", "The values without an axis are for grains of all orientations side by side. In so low a symmetry the axes are the conductivity's principal ones, which are found anew at each doping and temperature.", "While one sign of carrier conducts, the coefficient depends on how the relaxation time changes with energy, and not on its length. The second set of values has scattering in proportion to the density of states, which in doped crystals missed measurements by more, nearly always falling short, and sometimes had the wrong sign.", "Doping only moves the Fermi level in the static crystal's bands, which is crude at 10²¹ per cm³. Phonon drag and polarons are left out, and whether the crystal can be so doped or so heated isn't calculated.", "The remaining notes are on the crystal's structure and ground state.", "r²SCAN+rVV10 puts Cu's and Ag's filled d levels too high, so such a compound's gap is typically 0.6 to 1.1 eV too narrow, and can close."], "caution": "Some of these results are doubtful; see the notes after them.", "values": {"net_doping_per_cm3": [1e+18, 1e+19, 1e+20, 1e+21], "seebeck_coefficient_microvolt_per_K": {"300 K": [-498, -301, -120, -39], "600 K": [-581, -384, -194, -79], "900 K": [-552, -443, -253, -115]}, "seebeck_coefficient_with_scattering_by_density_of_states_microvolt_per_K": {"300 K": [-455, -262, -91, 8], "600 K": [-533, -336, -146, -4], "900 K": [-351, -376, -185, -25]}, "seebeck_coefficient_by_axis_microvolt_per_K": {"best conducting": {"300 K": [-508, -310, -125, -41], "600 K": [-589, -392, -200, -78], "900 K": [-592, -449, -257, -109]}, "second": {"300 K": [-483, -287, -111, -23], "600 K": [-567, -370, -181, -57], "900 K": [-521, -424, -233, -96]}, "third": {"300 K": [-491, -296, -120, -80], "600 K": [-584, -387, -200, -149], "900 K": [-389, -480, -299, -194]}}, "conductivity_over_relaxation_time_1e18_per_ohm_m_s": {"300 K": [0.041, 0.41, 4.3, 34], "600 K": [0.041, 0.41, 4.1, 33], "900 K": [0.043, 0.39, 3.8, 31]}, "conductivity_over_relaxation_time_by_axis_1e18_per_ohm_m_s": {"best conducting": {"300 K": [0.069, 0.7, 7.6, 68], "600 K": [0.074, 0.74, 7.5, 66], "900 K": [0.078, 0.72, 7.1, 61]}, "second": {"300 K": [0.046, 0.46, 4.3, 27], "600 K": [0.042, 0.41, 3.9, 25], "900 K": [0.041, 0.36, 3.4, 23]}, "third": {"300 K": [0.0088, 0.087, 0.88, 7.2], "600 K": [0.0086, 0.086, 0.85, 9.0], "900 K": [0.011, 0.088, 0.88, 10]}}, "undoped_seebeck_coefficient_microvolt_per_K": {"600 K": 121, "900 K": 56}, "undoped_seebeck_coefficient_with_scattering_by_density_of_states_microvolt_per_K": {"600 K": 546, "900 K": 346}, "undoped_seebeck_coefficient_by_axis_microvolt_per_K": {"best conducting": {"600 K": -126, "900 K": -140}, "second": {"600 K": 164, "900 K": 111}, "third": {"600 K": 625, "900 K": 430}}, "undoped_conductivity_over_relaxation_time_1e18_per_ohm_m_s": {"600 K": 0.00062, "900 K": 0.021}, "undoped_conductivity_over_relaxation_time_by_axis_1e18_per_ohm_m_s": {"best conducting": {"600 K": 0.00085, "900 K": 0.029}, "second": {"600 K": 0.00066, "900 K": 0.021}, "third": {"600 K": 0.00036, "900 K": 0.012}}, "undoped_carriers_of_each_sign_per_cm3": {"600 K": 6100000000000000.0, "900 K": 2.3e+17}, "fermi_level_above_the_conduction_band_bottom_eV": {"300 K": [-0.08, -0.02, 0.07, 0.33], "600 K": [-0.22, -0.1, 0.04, 0.31], "900 K": [-0.38, -0.2, -0.01, 0.28]}, "conductivity_mass_in_electron_masses": {"300 K": [0.68, 0.68, 0.66, 0.82], "600 K": [0.68, 0.68, 0.69, 0.85], "900 K": [0.72, 0.72, 0.74, 0.89]}, "seebeck_mass_in_electron_masses": {"300 K": [1.0, 1.0, 0.97, 1.3], "600 K": [0.99, 0.99, 0.98, 1.4], "900 K": [1.1, 1.1, 1.1, 1.4]}, "highest_power_factor_over_relaxation_time_1e10_W_per_m_K2_s": {"300 K": 6.2, "600 K": 21, "900 K": 42}, "doping_at_that_power_factor_per_cm3": {"300 K": 7e+19, "600 K": 1e+21, "900 K": 1e+21}, "seebeck_coefficient_at_that_power_factor_microvolt_per_K": {"300 K": -141, "600 K": -79, "900 K": -115}, "with_a_coefficient_of_at_least_100_microvolt_per_K": {"highest_power_factor_over_relaxation_time_1e10_W_per_m_K2_s": {"600 K": 17}, "doping_at_that_power_factor_per_cm3": {"600 K": 4e+20}, "seebeck_coefficient_at_that_power_factor_microvolt_per_K": {"600 K": -101}}, "gap_of_these_bands_eV": 0.9}, "structure": {"cell": {"a": 9.727, "b": 10.187, "c": 4.517, "beta": 90.65}, "sites": [["Ag", "4b", 0, 0.2469, 0], ["Y", "2a", 0.2513, 0, 0.184], ["Y", "2a", 0.7235, 0, 0.7722], ["Te", "2a", 0.9422, 0, 0.2703], ["Te", "4b", 0.2483, 0.2047, 0.6934], ["Se", "2a", 0.5408, 0, 0.2542]], "relaxed_in": "r²SCAN+rVV10", "starting_structure": "a calculated one from the Open Quantum Materials Database"}, "ground_state": {"method": "r²SCAN+rVV10", "program": "dft", "energy_above_hull_meV_per_atom": 26, "magnetic_order": "none"}, "notes_on_the_results": {"notes": ["The undoped crystal's own electrons and holes change the coefficient by 10 μV/K or more up to 10¹⁸ per cm³ at 900 K, and the second set's often at heavier doping and lower temperature too. Those values hang on the gap, and on giving electrons and holes the same relaxation time. r²SCAN usually makes a gap too narrow. HSE06 gives these bands a gap of 1.23 eV.", "The bands have a gap of 0.90 eV, against a gap of 0.96 eV without spin–orbit coupling.", "Within 0.3 eV of their bottom, the conduction bands have minima at Γ (one valley) and at the zone-boundary point k = (0.5, 0.5, −0.5) (2 valleys, 0.29 eV higher). Here k is in the reciprocal axes of the conventional cell. Valleys with a barrier of under 15 meV between them count as one.", "The undoped values hang on the gap, and the coefficient above all on the assumption that electrons and holes have the same relaxation time. At 600 K they hold only for a perfect crystal, since a real one's defects can outnumber so few carriers. At 300 K the gap is too wide for the sums to give them.", "The highest power factor is sought among the dopings of 10¹⁷ to 10²¹ per cm³ that give the coefficient the carriers' own sign, and leave the Fermi level within 0.5 eV of the gap. At 600 and 900 K it is still rising at one of those limits. At 600 K its coefficient is under 100 μV/K in size, so the carriers' own conduction of heat would leave a poor thermoelectric."]}, "run_times": {"this_property": ["r²SCAN single point, 2 runs (8 atoms): 12 s (48 k-points) and 24 s (168 k-points) on 4 vCPUs (AMD EPYC).", "r²SCAN single point with band energies (8 atoms, 120 k-points, bands at 150 k-points): 20 s on 16 vCPUs (AMD EPYC).", "r²SCAN single point with band energies (8 atoms, 120 k-points, bands at 5 k-points): 20 s on 4 vCPUs (AMD EPYC).", "r²SCAN+SOC single point with band energies, 3 runs (8 atoms, 80 k-points): from 20 s (bands at 51 k-points) to 38 s (bands at 142 k-points) on 16 vCPUs (AMD EPYC), summing to 96 s.", "BoltzTraP2, band interpolation and Boltzmann transport (8 atoms, 18 bands, 328 irreducible k-points): 7 s on 4 vCPUs (AMD EPYC).", "BoltzTraP2, band interpolation and search for valleys (8 atoms, 18 bands, 328 irreducible k-points): 4 s on 4 vCPUs (AMD EPYC).", "Together these used 35 vCPU-minutes."]}}